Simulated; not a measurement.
{"formula": "Bi(TeO3)F", "space_group": "Pca2_1", "property": "relaxed structure and formation energy", "method": {"name": "r²SCAN", "program": "dft", "known_error": "On oxides and halides in our tests, it missed measured formation enthalpies by 0.07 eV per atom and volumes by 1% on average. Its competing phases and elements may have used any of our builds. Put on one zero, their energies agreed within 0.13 meV per atom in nine of ten, but about one magnetic run in fifty ended in another state."}, "notes": ["A learned potential took the relaxation's first steps, and DFT finished it. No distortion of lower symmetry was looked for, except any that an order of spins or orbitals brings, so the crystal may be unstable against one.", "The values with spin–orbit coupling rest on a further run, with no atom moved. All the others leave it out. In our tests on four compounds of Pb, formation energies lay 0.12 eV per atom below measured enthalpies on average without the coupling, and 0.03 below with it.", "The hull is built from a list of measured and predicted phases of these elements, in the same method. Most of those were relaxed by a learned potential and then loosely by DFT, which in a few left the potential's cell as it was.", "Without spin–orbit coupling, which lowers free atoms of Tl, Pb, Bi and Po, the cohesive energy is too high.", "A label such as O1 counts that element's sites, in the structure's order.", "Our list of phases has no other structure of this formula, so none was compared.", "With spin–orbit coupling a gap in r²SCAN is usually too narrow, so it needn't be nearer the real one than the gap without."], "values": {"formation_energy_eV_per_atom": -1.516, "energy_above_hull_meV_per_atom": 0, "cohesive_energy_eV_per_atom": 3.84, "band_gap_eV": 3.78, "gap_is_direct": true, "least_direct_gap_eV": 3.78, "density_g_per_cm3": 7.35, "volume_Å3_per_atom": 15.2, "magnetic_order": "none", "formation_energy_with_spin_orbit_eV_per_atom": -1.415, "band_gap_with_spin_orbit_eV": 3.29, "least_direct_gap_with_spin_orbit_eV": 3.33, "dimensions_of_bonding": 3, "is_polar": true, "nearest_neighbours_Å": {"Te–O": 1.89, "Bi–O": 2.24, "Bi–F": 2.33}, "neighbours": {"Bi": "5 O at 2.24 to 2.60 Å and 2 F at 2.33 and 2.43 Å", "Te": "3 O at 1.89 Å [TeO₃ trigonal pyramid]", "O1": "1 Te at 1.89 Å and 2 Bi at 2.39 and 2.54 Å", "O2": "1 Te at 1.89 Å and 1 Bi at 2.24 Å (Te–O–Bi 129°)", "O3": "1 Te at 1.89 Å and 2 Bi at 2.39 and 2.60 Å", "F": "2 Bi at 2.33 and 2.43 Å (116° apart)"}, "lowest_mixture_of_other_formulas": [{"formula": "Bi2Te3O8(TeO3)", "space_group": "P2_1/c", "share_of_atoms": 0.515, "formation_energy_eV_per_atom": -1.173, "structure_is_from": "the Materials Project"}, {"formula": "Bi7O5F11", "space_group": "C2", "share_of_atoms": 0.348, "formation_energy_eV_per_atom": -2.198, "structure_is_from": "the Materials Project"}, {"formula": "TeO2", "space_group": "P4_32_12", "share_of_atoms": 0.136, "formation_energy_eV_per_atom": -1.056, "structure_is_from": "the Materials Project"}], "energy_above_that_mixture_meV_per_atom": -1}, "structure": {"cell": {"a": 6.718, "b": 7.147, "c": 7.597}, "sites": [["Bi", "4a", 0.1512, 0.1601, 0], ["Te", "4a", 0.1893, 0.6453, 0.1773], ["O", "4a", 0.0582, 0.2309, 0.7041], ["O", "4a", 0.0871, 0.4667, 0.0174], ["O", "4a", 0.2042, 0.8239, 0.5195], ["F", "4a", 0.0748, 0.1579, 0.3124]], "relaxed_in": "r²SCAN", "before_relaxation": {"source": "a guess, made by putting other elements into another crystal's structure, and relaxing or resizing it with learned potentials", "space_group": "Pca2_1", "cell": {"a": 6.729, "b": 7.159, "c": 7.588}, "sites": [["Bi", "4a", 0.1539, 0.1623, 0], ["Te", "4a", 0.1903, 0.6462, 0.175], ["O", "4a", 0.0574, 0.2281, 0.6999], ["O", "4a", 0.0901, 0.4678, 0.0121], ["O", "4a", 0.2015, 0.825, 0.5168], ["F", "4a", 0.0749, 0.1682, 0.3074]]}}, "notes_on_the_results": {"notes": ["Through its 5 O and 2 F, Bi shares edges with 2 Bi, and corners with 2 Bi and 5 Te. Through its 3 O, Te shares corners with 5 Bi.", "The formation energy is relative to rhombohedral Bi, trigonal Te, O₂ molecules and F₂ molecules.", "The relaxed crystal is itself among the listed phases, one built by analogy with a form of BiSeO₃F.", "No moments survive from a start with parallel spins.", "The band gap is direct, at a point near k = (0.2, 0.5, 0). Here k is in the reciprocal axes of the conventional cell.", "Without spin–orbit coupling, a wide gap in r²SCAN of an oxide of Bi is typically within about 10% of the measured edge of absorption."]}, "run_times": {"relaxation_and_ground_state": ["The learned potential PET-MAD, first guess at the structure, which DFT may not use (24 atoms): 11 s on 4 vCPUs (Intel Xeon).", "r²SCAN single point, 2 runs (24 atoms): 17 s (3×3×3 k-mesh) and 44 s (36 k-points, spin-polarised) on 4 vCPUs (AMD EPYC).", "r²SCAN relaxation, 3 runs (24 atoms): from 17 s (120 k-points, 2 steps) to 19 s (36 k-points, 5 steps) on 16 vCPUs (AMD EPYC), summing to 54 s.", "r²SCAN single point with band energies, 2 runs (24 atoms, 36 k-points): 13 s (bands at 36 k-points) and 22 s (bands at 66 k-points) on 16 vCPUs (AMD EPYC).", "r²SCAN single point with band energies (24 atoms, 36 k-points, bands at 13 k-points): 33 s on 4 vCPUs (AMD EPYC).", "r²SCAN+SOC single point with band energies, 2 runs (24 atoms, 3×3×3 k-mesh): 24 s (with a search for the band edges over many further k-points) and 36 s (bands at 16 k-points) on 16 vCPUs (AMD EPYC).", "Together these used 47 vCPU-minutes."]}}